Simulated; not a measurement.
{"step": "Ru(CH2CHCHCH2)(PhEt)* + O* → Ru(cyclo[C(CH2CH2)CHCHCHCHCH])(CH2CHCHCH2)* + OH*", "covered_by": "O*, 10 in the cell, or 5.9 a nm²", "abbreviations": {"PhEt": "ethylbenzene, C8H10"}, "face": "Ru(10-15)", "about": "Part of a network of reactions for the thermal atomic layer deposition of Ru on itself. The slab was cut from the crystal at rev-vdW-DF2's lattice (a = 2.711, c = 4.276 Å), and is 7.2 Å thick, with its lowest 50% of atoms held. It has narrow (0001) terraces, between steps of both close-packed sorts. In rev-vdW-DF2's tests of this slab with Cl, CO and an adatom, a finer k-mesh than the energies' moved an energy of adsorption by up to 0.01 eV (0.6%), a wider cell (where the site was the same) by 0.01 eV (0.6%), and more held layers by 0.13 eV (7.0%), where the percentages are of those energies' mean size.", "method": "Plane-wave PAW DFT in our DFT code. rev-vdW-DF2 made the structures and vibrations, from starts that learned potentials proposed, and r²SCAN+rVV10, optB88-vdW and RPBE are single points on those structures. optB88-vdW is close kin to rev-vdW-DF2, so their agreement shows little. RPBE has no dispersion, so it binds large fragments too weakly, to the slab and to each other. A star marks what is adsorbed. Energies are electronic, with no zero-point energy unless they say so. PET-MAD ran with D3 dispersion. The slab is Ru100, with its lowest 50 atoms held, in a cell of 1.69 nm² by 25 Å, with a dipole correction. Its k-mesh is 2×2 shifted for structures and 2×2 shifted for energies, which are extrapolated from a Gaussian smearing of 0.2 eV. Each energy had a search for lower electronic states. rev-vdW-DF2's also tested for a magnet, and the other methods have spin only where it found one. In a bond or a structure the slab's atoms are marked (s) and the layer's (l), and z is from the slab's highest atom under the layer alone. Atoms count as bonded within 1.22 times the sum of their covalent radii plus 0.1 Å, and hollows of different stacking aren't told apart. Wavenumbers are with the slab held still, so by the reduced mass the stretch of a bond to one of its atoms is too low, by up to about half where that atom is much the lighter. The layer is held still too, so the stretch of a heavy atom's bond to one of its light atoms can be several times too low. The layer's copies are spectators, and whatever the equation names is added to them. Every structure has that same count, which stay whole on the slab but are arranged anew, and its energy is taken against the layer alone, as its own search arranged it, which needn't be the lowest way. What is added can squeeze the spectators into the rest of a small cell, which can cost more than on a wide face at this coverage. Only a metal atom that is added, bare or in a complex, may bond to spectators, and not if one of its ligands is their like. Any other bond to one counts as another species, and so as another step. Whether such a layer would form, or last at a process's temperature, isn't tested here. Each reactant and product is at its lowest found, in a cell of its own with the whole layer. But Ru(CH2CHCHCH2)(PhEt)* was sought by landing the free molecule, so a lower form may lie behind a barrier. A path may pass through such a form, and the values still count from the given one.", "the_layer_alone_in_rev-vdW-DF2": {"copies_by_their_bonds": {"O to 3 Ru": 8, "O to 2 Ru": 2}}, "search": "The learned potential PET-MAD began 18 scans and 40 guesses with the bonds half made, tried tops in 128 further arrangements of the spectators, and refined the lowest. DFT tried 3 of its lowest paths, and a lower one may exist. Moves between sites, of the spectators too, are taken to be faster than the step.", "known_errors": ["Against 15 barriers of small molecules on Ru, Rh, Ir and NiAl, derived from measurements (three are those of functionals that match molecular beams, one of them RPBE), the mean absolute error was 0.41 eV (46% of the mean size) in rev-vdW-DF2, 0.50 (55%) in r²SCAN+rVV10, 0.35 (39%) in optB88-vdW and 0.16 (18%) in RPBE. On average rev-vdW-DF2 put the 7 from the gas 0.56 eV (77%) too low, the 5 splittings on the surface 0.29 eV (31%) too low and the 3 recombinations 0.28 eV (22%) too high. In rev-vdW-DF2, 29 differences between them of over 0.2 eV (0.87 on average) were 58% off, and 86% had the right sign. So rev-vdW-DF2 missed our pass mark (0.2 eV and 25%, with differences under 50% off and 85% right in sign). RPBE met it. Trends between faces are barely tested. No measured case had a halogen, a precursor or a large ligand, or was on Mo or a silicide.", "In all 26 whole reactions that were checked against tabulated enthalpies (of metal halides, carbonyls and RuO₄), all four methods put the way from the gaseous precursor to the film too far uphill, by a mean 1.6 to 1.9 eV a molecule (47% to 57% of the mean size). Their spread doesn't show this error, and how it's shared among the steps is unknown.", "That check is of clean faces. Among spectators only two values were checked, water's binding among O on Ru and CO's barrier to burning among O on Rh (with 0.44 of a layer, against the measured 0.5), and the mean absolute error was 0.18 eV (20% of the mean size) in rev-vdW-DF2, 0.33 (37%) in r²SCAN+rVV10, 0.18 (21%) in optB88-vdW and 0.27 (30%) in RPBE. These are too few for a pass.", "A lower arrangement may exist. A fragment that is no step's reactant has seldom had such a start.", "Of 161 random states and tops on covered faces, a search twice as long from another seed found one lower by over 0.1 eV for 29 (18%), by 1.12 eV at most, and only a higher one for 25. It found one for 1 of the 2 that had none.", "In 14 random cases with no spin in the narrower cells, VASP's r²SCAN+rVV10 gave the saddles' heights over their two ends within 0.008 eV of this program's on average (1.0% of their mean size), and 0.04 eV at worst."], "outcome": "The top is a saddle that was converged on DFT's forces, with a negative curvature along its mode. DFT relaxations from its two sides gave the structures before and after it. Those could stop at 0.05 eV/Å, so either may be a shelf and no true minimum.", "top_above_the_reactants_eV": {"covered": {"rev-vdW-DF2": 1.45, "r²SCAN+rVV10": 1.43, "optB88-vdW": 1.54, "RPBE": 2.11, "range": "0.68 eV, 42% of their mean size (0.11 eV without RPBE)"}}, "rise_of_the_top_from_the_clean_face_eV": {"rev-vdW-DF2": 2.93, "r²SCAN+rVV10": 3.21, "optB88-vdW": 2.75, "RPBE": 3.27, "range": "0.52 eV, 17% of their mean size (0.46 eV without RPBE)", "signs": "agree"}, "rates": {"about": "By transition-state theory, at kT/h over the highest in free energy of the top and the two sides, with no tunnelling, diffusion or count of equivalent paths. Where two fragments meet, a constant is per site, and is to be multiplied by both coverages. The adsorbate's atoms vibrate harmonically on a rigid slab, with imaginary modes and those under 50 cm⁻¹ raised to that, which understates the entropy of what is loosely bound. They leave out the layer's own vibrations and the entropy of its arrangements. The products apart have no energy here, so no rise to them is counted.", "°C": [200, 300, 400], "forward": {"rev-vdW-DF2_zero_point_change_to_the_top_eV": -0.22, "rev-vdW-DF2_prefactor_over_the_top_at_300_°C_per_s": "2.4e+11", "log10_rate_constant_per_s": {"rev-vdW-DF2": [-1.7, 0.6, 2.2], "r²SCAN+rVV10": [-1.4, 0.8, 2.4], "optB88-vdW": [-2.7, -0.2, 1.5], "RPBE": [-8.8, -5.2, -2.7], "range": [7.4, 6.0, 5.1], "range_without_RPBE": [1.3, 1.0, 0.9]}}}, "in_rev-vdW-DF2": {"apart": {"Ru(CH2CHCHCH2)(PhEt)*": "Ru to 5 Ru; C to 2 Ru (×2); C to 1 Ru (×3)", "O*": "O to 3 Ru"}, "along_the_path": {"before": {"eV_against_the_top_on_the_structures_mesh": -1.42, "parting_C12–H13_Å": 1.1, "forming_H13–O30_Å": 3.83, "bonded": "Ru to 5 Ru; C to 1 Ru (×7); C to 2 Ru; O to 2 Ru; Ru to a spectator's O"}, "top": {"eV_against_the_top_on_the_structures_mesh": 0.0, "parting_C12–H13_Å": 1.49, "forming_H13–O30_Å": 1.15, "bonded": "Ru to 5 Ru; C to 1 Ru (×7); H to 1 Ru; C to 2 Ru; O to 2 Ru; Ru to a spectator's O"}, "after": {"eV_against_the_top_on_the_structures_mesh": -0.73, "parting_C12–H13_Å": 2.32, "forming_H13–O30_Å": 0.98, "bonded": "Ru to 5 Ru; C to 1 Ru (×7); H to 2 Ru; C to 2 Ru; O to 2 Ru; Ru to a spectator's O"}}, "at_the_top": {"bonds_to_the_slab_Å": {"Ru1–Ru(s)": [2.59, 2.59, 2.67, 2.77, 2.81], "C2–Ru(s)": [2.17], "C5–Ru(s)": [2.3], "C7–Ru(s)": [2.34], "H17–Ru(s)": [1.82], "C19–Ru(s)": [2.39], "C20–Ru(s)": [2.5], "C22–Ru(s)": [2.19], "C24–Ru(s)": [2.31, 2.44], "C26–Ru(s)": [2.43], "O30–Ru(s)": [1.93, 2.1]}, "own_bonds_Å": {"C2–C5": 1.42, "C5–C7": 1.45, "Ru1–C9": 2.15, "C7–C9": 1.44, "C12–C16": 1.43, "C16–H17": 1.4, "C16–C19": 1.51, "C19–C20": 1.43, "C20–C22": 1.46, "C22–C24": 1.45, "Ru1–C26": 2.31, "C24–C26": 1.48, "Ru1–C28": 2.21, "C19–C28": 1.46, "C26–C28": 1.47, "H13–O30": 1.15}, "bader_charge_e": -0.58, "bader_charges_e": {"Ru1": 0.55, "C2": -0.13, "C5": -0.11, "C7": -0.11, "C9": -0.11, "C12": -0.14, "C16": -0.03, "C19": -0.07, "C20": -0.12, "C22": -0.11, "C24": -0.14, "C26": -0.15, "C28": -0.09, "O30": -0.91}, "work_function_eV": {"the_layer_alone": 5.87, "with_it": 4.84}, "wavenumbers_cm-1": "1154i 95 103 111 115 128 135 167 171 191 208 212 220 230 270 286 310 323 357 363 397 447 453 475 504 508 526 561 563 568 585 607 683 722 734 762 770 788 795 822 847 852 872 897 915 932 939 959 966 987 997 1000 1015 1025 1055 1090 1114 1130 1153 1160 1202 1225 1249 1266 1305 1330 1347 1355 1371 1376 1379 1391 1406 1444 1448 1448 2988 2999 3003 3010 3023 3024 3031 3034 3042 3046 3055 3077 3107 3114", "to_the_nearest_spectators_Å": ["Ru1–O(l) 2.03", "H21–O(l) 2.33", "H18–O(l) 2.60"]}}, "notes": ["Some of the clean face's values are from a cell of another width.", "Past the top further bonds part, to give Ru(cyclo[C(CHCH2)CHCHCHCHCH])(CH2CHCHCH2)* + OH* + H*, so the path doesn't end at the equation's products."], "notes_on_the_results": {"doubts": ["Ru(CH2CHCHCH2)(PhEt)* on the clean face has a ring that lies on the slab, and holds its Ru by only one carbon, so it's well on the way to splitting."]}, "run_times": ["a search for a fragment's layers with the learned potential PET-MAD (140 atoms): 4,876 s on 16 vCPUs (AMD EPYC).", "anneals by molecular dynamics, and relaxations with a learned potential, and not DFT (110 atoms): 48 s on one shared H100.", "relaxations with a learned potential, and not DFT (110 atoms): 1 s on one shared H100.", "rev-vdW-DF2 relaxation of a slab in our DFT code, 5 runs (110 atoms): 116 to 188 s each on 16 vCPUs (AMD EPYC).", "rev-vdW-DF2 single point on a slab in our DFT code, with a search for lower electronic states, 4 runs (110 to 140 atoms): 81 to 1,042 s each on 16 vCPUs (AMD EPYC).", "a search for a fragment's poses with the learned potential PET-MAD (129 atoms): 3,362 s on 16 vCPUs (Intel Xeon).", "a search for a step's saddles with the learned potential PET-MAD, 2 runs (130 to 140 atoms): 2,767 to 2,926 s each on 16 vCPUs (Intel Xeon).", "a search for a fragment's poses among spectators with the learned potential PET-MAD (139 atoms): 1,771 s on 16 vCPUs (Intel Xeon).", "rev-vdW-DF2 search for a saddle and its ends in our DFT code, with the learned potential PET-MAD choosing the steps (140 atoms): 5,880 s on 16 vCPUs (AMD EPYC).", "r²SCAN+rVV10 single point on a slab in our DFT code, with a search for lower electronic states, 2 runs (110 to 140 atoms): 335 to 512 s each on 16 vCPUs (AMD EPYC, Intel Xeon).", "optB88-vdW single point on a slab in our DFT code, with a search for lower electronic states, 2 runs (110 to 140 atoms): 96 to 280 s each on 16 vCPUs (AMD EPYC, Intel Xeon).", "RPBE single point on a slab in our DFT code, with a search for lower electronic states, 2 runs (110 to 140 atoms): 61 to 74 s each on 16 vCPUs (AMD EPYC).", "rev-vdW-DF2 force constants of an adsorbate by finite differences in our DFT code, 5 runs (140 atoms): 1,548 to 2,069 s each on 16 vCPUs (AMD EPYC, Intel Xeon)."]}